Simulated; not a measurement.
{"film": "amorphous InGaZnO₄", "defect": "one H in an oxygen vacancy", "method": "Plane-wave PAW DFT in VASP 6.6.1, with the potentials In_d, Ga_d_GW, Zn, O and H, at 450 eV, in a periodic amorphous cell of about 72 metal atoms, made self-consistent at the one k-point (¼, ¼, ¼). Each run begins with a rough one in PBEsol, which in a charged cell gives a BRMIX warning, as it starts from neutral atoms. Every run is a single point at a structure that r²SCAN relaxed in our DFT code, in a cell that a learned potential had quenched. A defect's structure is a minimum from a search about one site. It needn't be the lowest there, nor its charge the stable one. The cell has one defect for about 100 O, and a uniform background cancels any charge. Its O are matched to the perfect film's by the least movement, which also names any vacant site, and a distance from the defect is from the nearest of that site and its H. r²SCAN and LAK are meta-GGAs, and HSE06 is a screened hybrid. A shift is a core electron's binding energy, as XPS sees it, less its element's mean in the perfect cell. An initial-state shift has no hole, and is that of the depth of r²SCAN's 1s level, for the metals too. A shift with the hole comes from the cost in total energy of taking an electron from one atom's O 1s, In 3d, Ga 2p or Zn 2p shell and out of the cell, while the valence electrons relax, without spin, and the atoms and the other core electrons are held. That cost less the 1s level's depth is set against its mean over eight O, or two atoms of that metal, drawn at random from the perfect cell, and the difference is added to the initial-state shift. A defect's cell is aligned with the perfect one on the levels of the half of the atoms that lie furthest from the defect. The atoms described are any hydroxyl's O, the nearest metal to any H on metal and, where electrons are trapped, the nearby metal or pair of metals whose spheres gain most s electrons in r²SCAN. Beside an H, those must also match the metals that hold the electrons in our DFT code. If that leaves no O or no metal, the most changed one is added, which is that within 4 Å whose 1s level the defect moves most, up or down. In, Ga and Zn count as bonded to O within 2.65, 2.35 and 2.5 Å, and to H within 2.45, 2.2 and 2.25, and H to O within 1.3.", "film's_making": "The film is modelled by 8 cubic, periodic and stoichiometric cells of 168 atoms, with no surface and no hydrogen of their own. A learned potential cooled each from a melt, at 10 K/ps from 1,900 to 700 K, at no pressure. r²SCAN relaxed the cells to zero pressure, though a cube keeps a shear stress of about 1 GPa, and aged them: it put a vacancy (neutral, and +2) or a proton at each O, or a hydride beside each metal atom, relaxed, undid that and relaxed again, and kept any form that was over 0.04 eV lower with no O–O or metal–metal bond. A wider search can still find lower ones. A sputtered or ALD film isn't made so, and its structure may differ.", "known_errors": "An initial-state shift can have the wrong sign beside a defect: in our first 450 or so defects, r²SCAN's hole added 0.4 to 1.0 eV at a hydroxyl, and took 0.3 to 1.0 eV from a metal with trapped electrons, 0.2 ± 0.1 from a hydride's metal and 0.1 ± 0.2 from an O beside a vacancy. Beside a charged defect that was alone, with no free carriers, the shifts would be roughly 0.2 eV higher for each positive charge and lower for each negative one, which can be 100% of them, and that isn't added. The few drawn atoms leave the zero of the shifts with a hole unsure by about 0.04 eV, or 8% of a shift of 0.5 eV. In five defects' cells, a cutoff of 600 eV or four k-points moved r²SCAN's shifts by at most 0.01 eV, or 2% of their mean size. Between gases, such shifts were within about 5% of those of PySCF with all electrons, though each metal had only two or three gases. No larger cell was tried, and no second code has repeated a film.", "lab_check": "Against hydroxyls' measured O 1s shifts in eight crystalline hydroxides and oxyhydroxides, r²SCAN's were 14% (0.16 eV) off on average, mostly too small, which passes our bar of 25%. LAK's and HSE06's were 12% off. In amorphous InGaZnO₄, ZnGa₂O₄ and ZnAl₂O₄, seven separations of O 1s from a metal's line, less the same in that metal's own oxide, were 92% (0.23 eV) off in r²SCAN, which misses that bar, though the sources themselves scatter by 0.1 to 0.3 eV. The shifts of metal–metal bonds in GaSe and InSe had the right sign and were 33% too small, but are too few for a test. No shift at a vacancy or a hydride was checked.", "series": "XPS shifts: single H atoms in oxygen vacancies in amorphous InGaZnO₄", "cell": {"name": "cell 6, site 119", "atoms_with_no_defect": "In24 Ga24 Zn24 O96", "side_Å": 12.75, "film's_density_g/cm³": 5.84}, "charge": "−1", "hydrogen_is": "H on metal", "metals_about_the_vacant_site_in_the_perfect_film": "In3Zn", "atoms_within_4_Å_of_the_defect_or_described_below,_by_their_numbers_in_this_cell,_xyz_in_Å": "the vacant site: -0.71 0.41 0.52; H 167: 0.00 0.00 0.00; Zn 52: -0.82 0.21 2.20; In 3: -0.91 -1.13 -1.12; In 14: -2.33 1.60 0.58; In 1: 1.03 1.86 0.28; O 127: 1.52 1.10 -1.61; O 147: -0.72 2.72 -0.50; O 105: 0.62 -2.42 -0.51; O 142: 1.03 1.28 2.26; O 166: -2.19 0.57 -1.66; Ga 25: 1.34 -2.00 1.13; O 87: 2.50 -0.62 1.03; Zn 68: -0.51 1.62 -2.24; O 74: 0.05 -1.59 2.48; O 102: -2.34 -2.08 0.43; O 84: -0.23 -0.25 -3.11; O 126: -4.12 0.53 0.12; Zn 58: 1.69 -0.26 -3.07; Zn 61: -1.63 -2.59 2.19; O 91: -2.46 3.07 2.24; O 106: -1.68 0.47 4.03; Ga 47: 2.70 0.41 2.70; O 151: -1.90 -2.63 -2.28; Ga 29: -3.92 -0.08 -1.81", "about_this_form": ["In r²SCAN this form's highest filled level lies over the conduction edge or within 0.3 eV of it, so in a larger cell the band may take its electrons.", "Its H is bonded as at charge +1, and metals nearby trap the two further electrons. Except in Ga-rich films with no In, such forms nearly always lie over their site's form at +1 in HSE06, even with the Fermi level at the conduction edge."], "atoms": [{"line": "O 1s of atom 91", "is": "the most changed O within 4 Å", "neighbours_(and_how_many_O_each_metal_has)": "Ga at 1.85 Å (4 O), Zn at 2.04 Å (5 O), In at 2.22 Å (5 O), Zn at 2.37 Å (5 O)", "from_the_defect_Å": 3.62, "in_the_perfect_film": "Ga at 1.84 Å (4 O), Zn at 2.06 Å (5 O), In at 2.12 Å (6 O)", "moved_from_there_Å": 0.4, "initial-state_shift_in_r²SCAN_eV": -0.29, "of_which_the_change_from_the_perfect_film_eV": -0.24, "shift_with_the_hole_eV": {"r²SCAN": -0.57, "LAK": -0.61, "HSE06": -0.63}}, {"line": "In 3d of atom 3", "is": "the nearest metal to an H on metal", "neighbours": "O at 2.09, 2.14, 2.20, 2.28 and 2.31 Å; H at 1.83 Å; nearest metal Zn at 3.00 Å", "from_the_defect_Å": 1.83, "in_the_perfect_film": "O at 2.07, 2.16, 2.16, 2.23, 2.27 and 2.28 Å; nearest metal Zn at 3.02 Å", "moved_from_there_Å": 0.14, "initial-state_shift_in_r²SCAN_eV": -0.14, "of_which_the_change_from_the_perfect_film_eV": -0.1, "shift_with_the_hole_eV": {"r²SCAN": -0.31, "LAK": -0.31, "HSE06": -0.36}}, {"line": "In 3d of atom 14", "is": "a metal with a share of the trapped electrons", "neighbours": "O at 2.14, 2.22, 2.24, 2.41 and 2.47 Å; nearest metal Zn at 2.61 Å", "from_the_defect_Å": 2.01, "in_the_perfect_film": "O at 2.09, 2.12, 2.13, 2.16, 2.23 and 2.34 Å; nearest metal Ga at 3.05 Å", "moved_from_there_Å": 0.41, "s_electrons_gained_in_r²SCAN": 0.14, "initial-state_shift_in_r²SCAN_eV": -0.21, "of_which_the_change_from_the_perfect_film_eV": 0.07, "shift_with_the_hole_eV": {"r²SCAN": -0.76, "LAK": -0.78, "HSE06": -0.87}}, {"line": "Zn 2p of atom 52", "is": "a metal with a share of the trapped electrons", "neighbours": "O at 2.02, 2.04 and 2.13 Å; nearest metal In at 2.61 Å", "from_the_defect_Å": 1.7, "in_the_perfect_film": "O at 1.90, 1.91, 1.96 and 2.01 Å; nearest metal Ga at 2.93 Å", "moved_from_there_Å": 0.43, "s_electrons_gained_in_r²SCAN": 0.08, "initial-state_shift_in_r²SCAN_eV": 0.62, "of_which_the_change_from_the_perfect_film_eV": 0.39, "shift_with_the_hole_eV": {"r²SCAN": -0.16, "LAK": -0.2, "HSE06": -0.21}}], "other_atoms_within_4_Å": {"columns": "the atom (and its neighbours), its distance from the defect in Å, its initial-state shift in r²SCAN, and the change in that from the perfect film, in eV", "rows": ["In 1 (5 O and 1 H, was 6 O) 2.15 0.24 0.21", "O 127 (InGaZn2) 2.47 -0.32 -0.07", "O 147 (In3Zn) 2.53 0.14 0.05", "O 105 (In2Ga) 2.55 -0.27 -0.17", "O 142 (InGa2Zn) 2.61 0.53 0.08", "O 166 (In2GaZn) 2.64 -0.19 -0.11", "Ga 25 (4 O) 2.66 0.02 0.02", "O 87 (InGa2) 2.78 -0.23 0.05", "Zn 68 (5 O) 2.81 0.01 -0.01", "O 74 (GaZn3) 2.90 0.77 -0.01", "O 102 (In2GaZn) 2.97 0.01 -0.06", "O 84 (In2Zn2) 3.13 -0.09 -0.02", "O 126 (In2Ga2) 3.44 -0.56 -0.20", "Zn 58 (4 O) 3.52 0.11 0.01", "Zn 61 (4 O) 3.56 0.41 -0.07", "O 106 (InGaZn2, was GaZn2) 3.64 0.36 -0.07", "Ga 47 (5 O) 3.85 -0.02 0.08", "O 151 (InGa2) 3.97 -0.01 0.06", "Ga 29 (5 O) 3.99 -0.02 -0.08"]}, "initial-state_shifts_in_r²SCAN_of_the_cell's_95_O": {"mean_change_from_the_perfect_film_of_the_13_within_4_Å_eV": -0.05, "greatest_eV": {"here": 0.77, "at_the_same_sites_in_the_perfect_film": 0.78}, "number_over_+0.8_eV": {"here": 0, "at_the_same_sites_in_the_perfect_film": 0}}, "rough_addition_to_the_shifts_beside_the_defect_if_it_were_alone,_with_no_background_or_free_carriers,_as_a_point_charge_in_the_film's_calculated_static_permittivity_eV": -0.2, "mean_seconds_for_one_hole_on_16_vCPUs,_with_the_last_two_starting_from_r²SCAN's_orbitals": {"the start in PBEsol": 281, "r²SCAN": 484, "LAK": 492, "HSE06": 2484}, "run_times": ["r²SCAN ground state, with core levels and field gradients, in VASP, 2 runs (168 atoms): 497 to 647 s each on 16 vCPUs (AMD EPYC, Intel Xeon).", "single points with a core hole in r²SCAN, then LAK, then HSE06, in VASP, 4 runs (168 atoms): 3,202 to 4,720 s each on 16 vCPUs (AMD EPYC, Intel Xeon).", "LAK ground state, with core levels and field gradients, in VASP (168 atoms): 1,125 s on 16 vCPUs (AMD EPYC).", "HSE06 ground state, with core levels and field gradients, in VASP (168 atoms): 3,465 s on 16 vCPUs (AMD EPYC)."]}